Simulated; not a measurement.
{"step": "CH2CHCCH* → CH2CHCC* + H*", "face": "IrAl(110)", "about": "Part of a network of reactions for the thermal atomic layer deposition of IrAl on itself. The slab was cut from the crystal at rev-vdW-DF2's lattice (a = 3.006 Å), and is 6.5 Å thick, with its lowest 50% of atoms held and Al and Ir outermost. In rev-vdW-DF2 it had the lowest surface energy, by only 1 to 3%, of 8 endings of 5 low-index faces that aren't polar, each in its smallest cell, at chemical potentials midway between those of the film's equilibria with its two neighbouring solids. In rev-vdW-DF2's tests of this slab with Cl, CO and an adatom, a finer k-mesh than the energies' moved an energy of adsorption by up to 0.04 eV (2.2%), a wider cell (where the site was the same) by 0.02 eV (1.0%), and more held layers by 0.08 eV (4.1%), where the percentages are of those energies' mean size.", "method": "Plane-wave PAW DFT in our DFT code. rev-vdW-DF2 made the structures and vibrations, from starts that learned potentials proposed, and r²SCAN+rVV10, optB88-vdW and RPBE are single points on those structures. optB88-vdW is close kin to rev-vdW-DF2, so their agreement shows little, and RPBE has no dispersion, so it binds large fragments too weakly. A star marks what is adsorbed. Each fragment is alone in its cell on a clean face, where a film that grows is crowded and rough. Energies are electronic, with no zero-point energy unless they say so. The slab is Al32Ir32, with its lowest 32 atoms held, in a cell of 1.02 nm² by 22.5 Å, with a dipole correction. Its k-mesh is 2×2 shifted for structures and 3×3 for energies, which are extrapolated from a Gaussian smearing of 0.2 eV. Each energy had a search for lower electronic states. rev-vdW-DF2's also tested for a magnet, and the other methods have spin only where it found one. Wavenumbers are with the slab held still, so by the reduced mass the stretch of a bond to one of its atoms is too low, by up to about half where that atom is much the lighter. Reactants and products are each at their lowest found, and apart, from runs that aren't among those timed here. Free molecules and solids were relaxed in rev-vdW-DF2 too, in cells and meshes of their own, and each method has one cutoff for them and the slab. Atoms count as bonded within 1.22 times the sum of their covalent radii plus 0.1 Å, and hollows of different stacking aren't told apart.", "search": "The learned potential PET-MAD began 18 scans and 40 guesses with the bonds half made, and refined the lowest, which it also tried at 24 other places. Another learned potential climbed from 32 copies of the lowest tops. DFT tried 4 of the lowest paths, and a lower one may exist. Moves between sites and conformers are taken to be faster than the step. One calculator jumped between all these structures, which is the likely cause of any warning on its trajectory's energy.", "known_errors": ["Against 15 barriers of small molecules on Ru, Rh, Ir and NiAl, derived from measurements (three are those of functionals that match molecular beams, one of them RPBE), the mean absolute error was 0.41 eV (46% of the mean size) in rev-vdW-DF2, 0.50 (55%) in r²SCAN+rVV10, 0.35 (39%) in optB88-vdW and 0.16 (18%) in RPBE. On average rev-vdW-DF2 put the 7 from the gas 0.56 eV (77%) too low, the 5 splittings on the surface 0.29 eV (31%) too low and the 3 recombinations 0.28 eV (22%) too high. In rev-vdW-DF2, 29 differences between them of over 0.2 eV (0.87 on average) were 58% off, and 86% had the right sign. So rev-vdW-DF2 missed our pass mark (0.2 eV and 25%, with differences under 50% off and 85% right in sign). RPBE met it. Trends between faces are barely tested. No measured case had a halogen, a precursor or a large ligand, or was on Mo or a silicide.", "A random 162 steps were searched again on PET-MAD alone, about three times as hard and from another seed. In rev-vdW-DF2 its top was over 0.1 eV lower (about 14% of a typical barrier) in 24, and that much higher in 11. Only 10 of the lower ones were converged saddles that lead to the products, and those were at most 0.5 eV lower.", "As a test of the program alone, VASP made r²SCAN+rVV10 single points on the same structures for 1099 steps of smaller fragments without spin. Its barriers differed from our DFT code's by a mean 0.004 eV (0.6% of their mean size), and by at most 0.03."], "outcome": "The top is a saddle that was converged on DFT's forces, with a negative curvature along its mode. DFT relaxations from its two sides gave the structures before and after it. Those could stop at 0.05 eV/Å, so either may be a shelf and no true minimum.", "top_above_the_reactants_eV": {"rev-vdW-DF2": 1.56, "r²SCAN+rVV10": 1.7, "optB88-vdW": 1.48, "RPBE": 1.37, "range": "0.33 eV, 22% of their mean size (0.22 eV without RPBE)"}, "top_above_the_free_molecule_eV": {"rev-vdW-DF2": -1.37, "r²SCAN+rVV10": -1.64, "optB88-vdW": -1.2, "RPBE": -0.4, "range": "1.24 eV, 108% of their mean size (0.44 eV without RPBE)", "signs": "agree"}, "reaction_energy_eV": {"rev-vdW-DF2": 0.57, "r²SCAN+rVV10": 0.53, "optB88-vdW": 0.59, "RPBE": 0.61, "range": "0.08 eV, 14% of their mean size (0.06 eV without RPBE)", "signs": "agree"}, "rates": {"about": "By transition-state theory, at kT/h over the highest in free energy of the top and the two sides, with no tunnelling, diffusion or count of equivalent paths. Where two fragments meet, a constant is per site, and is to be multiplied by both coverages. The adsorbate's atoms vibrate harmonically on a rigid slab, with imaginary modes and those under 50 cm⁻¹ raised to that, which understates the entropy of what is loosely bound.", "°C": [200, 300, 400], "forward": {"rev-vdW-DF2_zero_point_change_to_the_top_eV": -0.16, "rev-vdW-DF2_prefactor_over_the_top_at_300_°C_per_s": "1.8e+14", "log10_rate_constant_per_s": {"rev-vdW-DF2": [-0.9, 1.9, 3.8], "r²SCAN+rVV10": [-2.3, 0.7, 2.8], "optB88-vdW": [0.1, 2.6, 4.5], "RPBE": [1.1, 3.5, 5.2], "range": [3.4, 2.8, 2.4], "range_without_RPBE": [2.4, 1.9, 1.7]}}, "backward": {"rev-vdW-DF2_zero_point_change_to_the_top_eV": -0.02, "rev-vdW-DF2_prefactor_over_the_top_at_300_°C_per_s": "4.1e+13", "log10_rate_constant_per_s": {"rev-vdW-DF2": [3.2, 5.0, 6.3], "r²SCAN+rVV10": [1.3, 3.5, 5.1], "optB88-vdW": [4.3, 6.0, 7.2], "RPBE": [5.6, 7.0, 8.1], "range": [4.3, 3.5, 3.0], "range_without_RPBE": [3.0, 2.5, 2.1]}}, "from_the_gas": {"about": "Of an ideal gas that is trapped at every collision, and then either leaves or takes this step, on 15 sites a nm².", "collisions_per_site_and_s_at_10_Pa": [11000.0, 10000.0, 9400.0], "log10_chance_per_collision": {"rev-vdW-DF2": [0.0, 0.0, 0.0], "r²SCAN+rVV10": [0.0, 0.0, 0.0], "optB88-vdW": [0.0, 0.0, 0.0], "RPBE": [-0.3, -0.8, -1.3], "range": [0.3, 0.8, 1.3], "range_without_RPBE": [0.0, 0.0, 0.0]}}}, "in_rev-vdW-DF2": {"apart": {"CH2CHCCH*": "C to 2 Al and 1 Ir (×2); C to 1 Ir (×2)", "CH2CHCC*": "C to 2 Al and 1 Ir (×2); C to 1 Ir (×2)", "H*": "H to 1 Ir"}, "along_the_path": {"before": {"eV_against_the_top_on_the_structures_mesh": -1.19, "parting_C1–H2_Å": 1.1, "bonded": "C to 1 Al and 1 Ir (×2)"}, "top": {"eV_against_the_top_on_the_structures_mesh": 0.0, "parting_C1–H2_Å": 1.44, "bonded": "C to 1 Al and 2 Ir; H to 1 Ir; C to 1 Ir"}, "after": {"eV_against_the_top_on_the_structures_mesh": -0.6, "parting_C1–H2_Å": 2.44, "bonded": "C to 1 Al and 2 Ir; H to 1 Ir; C to 1 Ir"}}, "at_the_top": {"bonds_to_the_slab_Å": {"C1–Al(s)": [2.03], "C1–Ir(s)": [2.08, 2.27], "H2–Ir(s)": [1.71], "C3–Ir(s)": [2.06]}, "own_bonds_Å": {"C1–C3": 1.35, "C3–C4": 1.42, "C4–H5": 1.1, "C4–C6": 1.35, "C6–H7": 1.09, "C6–H8": 1.09}, "bader_charge_e": -0.72, "bader_charges_e": {"C1": -0.72, "H2": 0.03, "C3": -0.18, "C4": 0.03, "H5": 0.05, "C6": -0.03, "H7": 0.06, "H8": 0.05}, "work_function_eV": {"clean": 5.22, "with_it": 4.41}, "d_band_centre_of_the_bonded_atoms_when_clean_eV": -1.69, "largest_move_of_a_slab_atom_Å": 0.21, "wavenumbers_cm-1": "778i 49 109 142 222 312 322 399 428 514 640 697 893 939 950 1079 1269 1373 1517 1568 1772 3014 3036 3137", "structure_Å": "C1 0.00 0.00 1.23; H2 1.33 0.43 1.59; C3 -0.40 -1.15 1.82; C4 -0.82 -1.59 3.11; H5 -0.72 -0.86 3.92; C6 -1.32 -2.82 3.36; H7 -1.44 -3.55 2.56; H8 -1.62 -3.10 4.37; Al(s) -1.36 0.87 0.00; Ir(s) 1.47 0.62 -0.11; Ir(s) -0.22 -1.82 -0.11"}}, "notes": ["No barrier was sought between the gas and its adsorbed state."], "run_times": ["a search for a fragment's poses with the learned potential PET-MAD (72 atoms): 275 s on 16 vCPUs (Intel Xeon).", "a search for a step's saddles with the learned potential PET-MAD (72 atoms): 242 s on 16 vCPUs (AMD EPYC).", "rev-vdW-DF2 search for a saddle and its ends in our DFT code, with the learned potential PET-MAD choosing the steps, 2 runs (72 atoms): 301 to 389 s each on 16 vCPUs (AMD EPYC).", "rev-vdW-DF2 relaxation of a slab in our DFT code (64 atoms): 18 s on 16 vCPUs (AMD EPYC).", "rev-vdW-DF2 single point on a slab in our DFT code, with a search for lower electronic states, 3 runs (64 to 72 atoms): 18 to 173 s each on 16 vCPUs (AMD EPYC).", "r²SCAN+rVV10 single point on a slab in our DFT code, with a search for lower electronic states, 2 runs (64 to 72 atoms): 67 to 173 s each on 16 vCPUs (AMD EPYC, Intel Xeon).", "optB88-vdW single point on a slab in our DFT code, with a search for lower electronic states, 2 runs (64 to 72 atoms): 24 to 87 s each on 16 vCPUs (AMD EPYC, Intel Xeon).", "RPBE single point on a slab in our DFT code, with a search for lower electronic states, 2 runs (64 to 72 atoms): 18 to 30 s each on 16 vCPUs (AMD EPYC).", "searches for saddles and their ends with a learned potential, and not DFT (72 atoms): 26 s on one shared H100.", "rev-vdW-DF2 force constants of an adsorbate by finite differences in our DFT code, 2 runs (72 atoms): 212 to 317 s each on 16 vCPUs (AMD EPYC, Intel Xeon)."]}